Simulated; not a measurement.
{"title": "H₂O breaking the last Si–N back bond of (*N)Si(OH)₃, with a second H₂O as the proton's relay, on amorphous Si₃N₄ with 4.3 NH₂ and 4.3 NH per nm² (after 2 H₂O), at site 1", "sort": "cleavage of the last back bond", "process": "chemical etching, by neutral molecules or atoms in a vacuum, with no ions, light or solvent", "equation": "(*N)Si(OH)₃ + H₂O(g) + H₂O(g) → *NH + H₂O(g) + Si(OH)₄(g)", "notation": "A star marks an atom that is bound to the rest of the solid, a dot a dangling bond, and (g) one molecule or atom in the gas.", "surface": "amorphous Si₃N₄ with 4.3 NH₂ and 4.3 NH per nm². On the reacting Si atom, OH took the place of NH₂. The surface had already been through (*N)₃Si(OH) + H₂O(g) → (*N)₂Si(OH)₂ + *NH. Then came (*N)₂Si(OH)₂ + H₂O(g) → (*N)Si(OH)₃ + *NH. Each earlier step gave the lowest such product that a search found, whatever its barrier. The values are those of this slab's site 1 alone, and a glass's other sites can differ widely, even with the same formula.", "molecules": ["H₂O, water"], "series": [{"series": "A molecule breaks one of a surface atom's bonds (the etchant: H₂O; the surface: amorphous Si₃N₄ with 4.3 NH₂ and 4.3 NH per nm²; the site: 1; the bond: to *N (a back bond); the atom's end groups: (OH)₃; the atom's bonds to the solid: 1; the earlier steps: 2 × H₂O)", "what_changes": "the proton's relay", "here": "H₂O"}, {"series": "A molecule breaks one of a surface atom's bonds (the etchant: H₂O; the proton's relay: H₂O; the atom's end groups: (OH)₃; the atom's bonds to the solid: 1; the earlier steps: 2 × H₂O; the kind of bond: one to the solid)", "what_changes": "the surface and its site", "here": "amorphous Si₃N₄ with 4.3 NH₂ and 4.3 NH per nm²; site 1; (*N)Si(OH)₃; bond to *N (a back bond)"}, {"series": "A molecule breaks one of a surface atom's bonds (the etchant: H₂O; the proton's relay: H₂O; the surface: amorphous Si₃N₄ with 4.3 NH₂ and 4.3 NH per nm²; the site: 1; the atom's end groups at first: (OH); the kind of bond: one to the solid; the earlier steps' gas: H₂O)", "what_changes": "the number of earlier steps on that atom", "here": "2, (*N)Si(OH)₃, bond to *N (a back bond)"}], "method": {"slab": "The slab was cut from a glass that learned NEP potentials quenched from the melt, and that r²SCAN+rVV10 relaxed to zero stress. Its lower part is held, and the cut bonds there are capped with H. The learned PET-MAD-S 1.6 annealed both the glass and the slab's top, and r²SCAN+rVV10 then chose among several forms. For this record DFT relaxed all but the 39 held atoms of the slab's 110 (Si₃₁N₄₅H₃₁O₃), in a periodic cell of 10.73 by 10.87 Å at 87° (1.16 nm²) that is 25 Å high. The cell's sides and the held atoms' places were set beforehand, with our DFT code, another plane-wave PAW code.", "dft": "Plane-wave PAW DFT in VASP 6.6.1, with a cutoff of 500 eV, the Γ point alone, Gaussian smearing of 0.01 eV and a dipole correction. Each gas is one molecule in a box, at the same cutoff. The PAW datasets are VASP's H_GW, N_GW_new, O_GW_new and Si, whose projectors are applied in real space on slabs. Structures were converged on r²SCAN+rVV10's own forces, to 0.03 eV/Å unless a doubt says otherwise, by our optimiser, in which a learned potential only chooses the next point. Each energy is then a single point from a fresh start, with its total moment held at a whole number. Where a closed shell on a slab had orbitals that polarise easily, or a narrow gap, a start with opposed moments was tried too, and a triplet if that won, if the gap was narrow or, in r²SCAN+rVV10, if one atom had filled and empty levels close together. A molecule with a small gap was tried at other total moments. Other methods began from r²SCAN+rVV10's moments, and on a slab kept an open shell's total. The lowest state is given, and that search can miss a lower one. The values in HSE06-D3(BJ), rev-vdW-DF2 and RPBE are such single points on r²SCAN+rVV10's structures, and not those methods' own minima or saddles. RPBE has no dispersion term, so can put a state that dispersion binds, as it does a large adsorbed molecule, far too high. Short launches in RPBE start each run, seed its spins, and print the charges of r²SCAN+rVV10's orbitals, which they then hold still. Their energies and forces, of which VASP can warn, aren't used. HSE06's exact exchange is on VASP's coarser grid (PRECFOCK = Fast), which by an estimate puts about 1% of such cases off by 0.02 to 0.05 eV, or over 10% of a small value.", "search": "Paths were searched with the potential PET-MAD (PET-MAD-S 1.6, learned from r²SCAN without spin), with D3(BJ) added. From 1 choice of reacting atoms it relaxed 179 poses with the bonds half made, tried to climb from 26 of them to saddles, and drove the bonds from 16 other starts, and found 34 paths, repeats included. 9 of the lowest paths were then tried in DFT. The record gives one that runs downhill from the gas if there is one, and otherwise the lowest, preferring those without side reactions. Each saddle has a negative curvature in DFT, and was followed down on both sides. A lower path, or another reaction altogether, may exist. Any barrier between the gas and the path's start wasn't searched for in DFT. Beside those counts, a second search from 40 new starts, with another learned potential, offered DFT two further paths. The lowest product was also sought by a second search, from new starts. Adsorbed forms were then sought again, by 236 relaxations on PET-MAD, this time also keeping those in which a proton passes to a base. DFT relaxed none of the new forms.", "zero_point_terms": "They are harmonic, from the vibrations of 16 atoms at and around the reacting bonds, with all the others held. DFT's are from central differences of 0.03 Å, which soften the turning of an X–H, so that a free H₂'s or HF's reads up to about 200i cm⁻¹. "}, "known_errors": ["Where 17 saddles from the same search were set against experiments, mostly for small molecules on silicon and metals, r²SCAN+rVV10's energy from the gas was off by 0.38 eV on average (70% of their mean size), and too low in 16. Against seven measured activation energies of eliminations from silanes, halodisilanes and germanes in the gas, r²SCAN+rVV10 with zero-point terms was off by 0.18 eV on average (8%), and missed our mark on the changes between like reactions (0.28 eV off, or about 100% of their mean size). On those molecules ωB97M-V (7%) and CCSD(T) (5%) met our marks. The highest step of one atom's removal didn't predict the measured activation energies of eight whole etches of Si and SiO₂, and missed our mark. Three of those, all by halogens or their atoms, had a stage for which no path to a stable product was found, and the other five were off by 0.8 eV on average (about 80%). These checks, and any counts of repeated searches, are from calculations in our DFT code, another code. The quickest 26 of 28 steps that were searched afresh in both codes had the same sort of outcome, though in one a search found only a part of the path. Their r²SCAN+rVV10 barriers and other energies differed by a mean 0.018 eV (under 2%), and by at most 0.05 eV but for two reaction energies (0.13 and 0.28 eV), whose searches probably found different products. The other 2 weren't compared.", "In a random 44 steps with a whole barrier, a harder search from another seed moved that by a mean 0.04 eV (3%), and lowered no highest saddle by over 0.05 eV, but in two it found only a barrier 0.3 or 0.5 eV (5 or 48%) higher. Of eight with a partial or stray path, it lowered one by 1.05 eV (75% of those barriers' mean). Of 11 with no barrier, it gave a saddle in one. ", "Energies are electronic ones, extrapolated to no smearing, with no zero-point, thermal or entropy terms and no spin–orbit coupling. They hold for this slab and coverage, and the slab's size wasn't varied for this case.", "A lower adsorbed form may still lie nearby. ", "A surface that earlier steps prepared may not be in its lowest form. "], "doubts": ["This is one patch of 1.2 nm² of one glass, whose sites differ from each other and from other patches'. Its top has tetrahedra that share an edge, which may be unusually reactive."], "reacting_bonds": {"mechanism_searched": "The reacting Si atom gains OH, and the N atom from which it parts gains H. The proton goes by way of a second H₂O, which takes it and gives up one of its own.", "site_and_mechanism": "by a relay", "bonds_to_form": ["Si71–O111", "O114–H112", "N70–H115"], "bonds_to_break": ["O111–H112", "O114–H115", "Si71–N70"]}, "outcome": "One saddle was found on the path. The step's largest rise is from the adsorbed complex to the products apart.", "values": [{"quantity": "barrier", "definition": "The energy of the saddle less that of the adsorbed complex. The path itself starts 0.23 eV above the latter, and no barrier between those two was calculated.", "eV": {"r²SCAN+rVV10": 1.76, "HSE06-D3(BJ)": 1.86, "rev-vdW-DF2": 1.64, "RPBE": 1.83}, "agreement": "The slab's 3 methods with dispersion span 0.22 eV, or 13% of r²SCAN+rVV10's value.", "zero_point_term_to_add_eV": {"r²SCAN+rVV10": -0.09}}, {"quantity": "saddle's energy from the gas", "definition": "The energy of the saddle less that of the reactants apart. It's negative where the saddle lies below the gas's level.", "eV": {"r²SCAN+rVV10": 0.43, "HSE06-D3(BJ)": 0.66, "rev-vdW-DF2": 0.47, "RPBE": 1.62}, "agreement": "The slab's 3 methods with dispersion agree on the sign, and span 0.23 eV, or 53% of r²SCAN+rVV10's value. RPBE, without dispersion, has the same sign as r²SCAN+rVV10.", "zero_point_term_to_add_eV": {"r²SCAN+rVV10": 0.13}}, {"quantity": "reverse barrier", "definition": "The energy of the saddle less that of the path's end.", "eV": {"r²SCAN+rVV10": 1.72, "HSE06-D3(BJ)": 1.74, "rev-vdW-DF2": 1.59, "RPBE": 2.05}, "agreement": "The slab's 3 methods with dispersion span 0.15 eV, or 9% of r²SCAN+rVV10's value.", "zero_point_term_to_add_eV": {"r²SCAN+rVV10": -0.06}}, {"quantity": "largest rise", "definition": "Each method's own largest rise from one state to a later one, between the reactants and the products, among the states that it calculated. In r²SCAN+rVV10 it's from the adsorbed complex to the products apart.", "eV": {"r²SCAN+rVV10": 1.84, "HSE06-D3(BJ)": 1.87, "rev-vdW-DF2": 1.72, "RPBE": 1.83}, "agreement": "The slab's 3 methods with dispersion span 0.15 eV, or 8% of r²SCAN+rVV10's value.", "zero_point_term_to_add_eV": {"r²SCAN+rVV10": -0.2}}, {"quantity": "adsorption energy", "definition": "The energy of the adsorbed complex less that of the reactants apart. It's negative where the gas binds, before it reacts. Only places near the reacting sites were searched.", "eV": {"r²SCAN+rVV10": -1.33, "HSE06-D3(BJ)": -1.2, "rev-vdW-DF2": -1.17, "RPBE": -0.21}, "agreement": "The slab's 3 methods with dispersion agree on the sign, and span 0.16 eV, or 12% of r²SCAN+rVV10's value. RPBE, without dispersion, has the same sign as r²SCAN+rVV10.", "zero_point_term_to_add_eV": {"r²SCAN+rVV10": 0.22}}, {"quantity": "reaction energy", "definition": "The energy of the products apart less that of the reactants apart. It's negative where the step releases energy. The surface after was relaxed from this path's end, and may not be in its lowest form.", "eV": {"r²SCAN+rVV10": 0.51, "HSE06-D3(BJ)": 0.67, "rev-vdW-DF2": 0.55, "RPBE": -0.01}, "agreement": "The slab's 3 methods with dispersion agree on the sign, and span 0.16 eV, or 31% of r²SCAN+rVV10's value.", "zero_point_term_to_add_eV": {"r²SCAN+rVV10": 0.02}}, {"quantity": "reaction energy before anything leaves", "definition": "The energy of the path's end less that of the reactants apart.", "eV": {"r²SCAN+rVV10": -1.29, "HSE06-D3(BJ)": -1.08, "rev-vdW-DF2": -1.12, "RPBE": -0.43}, "agreement": "The slab's 3 methods with dispersion agree on the sign, and span 0.21 eV, or 16% of r²SCAN+rVV10's value. RPBE, without dispersion, has the same sign as r²SCAN+rVV10.", "zero_point_term_to_add_eV": {"r²SCAN+rVV10": 0.19}}, {"quantity": "desorption energy of what leaves", "definition": "The energy of the products apart less that of the path's end. It includes the surface's relaxation afterwards, and no barrier to it was searched for.", "eV": {"r²SCAN+rVV10": 1.8, "HSE06-D3(BJ)": 1.75, "rev-vdW-DF2": 1.67, "RPBE": 0.42}, "agreement": "The slab's 3 methods with dispersion agree on the sign, and span 0.13 eV, or 7% of r²SCAN+rVV10's value. RPBE, without dispersion, has the same sign as r²SCAN+rVV10.", "zero_point_term_to_add_eV": {"r²SCAN+rVV10": -0.17}}], "rate_constants": {"about": "log₁₀ of rates in s⁻¹ over one saddle at one site, by harmonic transition-state theory. Each takes its method's energies, and r²SCAN+rVV10's quantum vibrations of the atoms that the zero-point terms cover, with those under 50 cm⁻¹ raised to that. The spread is that of the methods with dispersion. It isn't the whole error, since tunnelling, other paths, anharmonic motion and the other atoms' entropy are left out. None is given where a barrier is too low for the theory, or from a molecule that the method binds by under 3kT. They haven't been checked against measurements, and aren't rates of growth or etching.", "tables": [{"of": "From the adsorbed complex over the saddle. The molecule can desorb instead, so this doesn't rank gases by how readily they react.", "rates": [{"celsius": 25, "log10_per_second": {"r²SCAN+rVV10": -16.5, "HSE06-D3(BJ)": -18.3, "rev-vdW-DF2": -14.6, "RPBE": null}, "spread_in_decades": 3.7}, {"celsius": 250, "log10_per_second": {"r²SCAN+rVV10": -4.7, "HSE06-D3(BJ)": -5.7, "rev-vdW-DF2": -3.6, "RPBE": null}, "spread_in_decades": 2.1}, {"celsius": 600, "log10_per_second": {"r²SCAN+rVV10": 1.6, "HSE06-D3(BJ)": 0.9, "rev-vdW-DF2": 2.2, "RPBE": null}, "spread_in_decades": 1.3}]}, {"of": "Backwards from the path's end over the saddle. The molecule can desorb instead, so this doesn't rank gases by how readily they react.", "rates": [{"celsius": 25, "log10_per_second": {"r²SCAN+rVV10": -17.0, "HSE06-D3(BJ)": -17.4, "rev-vdW-DF2": -14.9, "RPBE": -22.6}, "spread_in_decades": 2.5}, {"celsius": 250, "log10_per_second": {"r²SCAN+rVV10": -5.2, "HSE06-D3(BJ)": -5.5, "rev-vdW-DF2": -4.1, "RPBE": -8.5}, "spread_in_decades": 1.4}, {"celsius": 600, "log10_per_second": {"r²SCAN+rVV10": 1.0, "HSE06-D3(BJ)": 0.8, "rev-vdW-DF2": 1.7, "RPBE": -1.0}, "spread_in_decades": 0.9}]}]}, "notes": ["Where two minima follow each other on the path, the saddle between them wasn't located. They can differ in conformation or in bonding.", "Si71–N70 parted between intermediate 1 and the path's end, along a rough scan that rose by 0.06 eV at most and stayed below the highest saddle.", "A separate search over sites and conformers found no product of this equation alone that lies more than 0.05 eV below this path's."], "states": {"about": "All of these are r²SCAN+rVV10's, unless a key names another method. An atom's number is its place in the cell, and a bonded neighbour is any atom within about 1.3 times the sum of the covalent radii, which at a saddle can be a mere contact. Energies count from the surface before the step, with any arriving gas far away. An imaginary wavenumber is from DFT's curvature along a direction that the optimiser's model gave, so its size is roughly a lower limit. Stiff vibrations are the harmonic ones above 1300 cm⁻¹, of the atoms around the reacting bonds alone. A slab's gap and edges are those of the whole thin slab at its k-points, surface states and underside included, so they aren't the material's own. Where a molecule has no bound empty level, its LUMO is a state of its box. The dipole is the whole cell's, and is positive where its positive end is on top. Bader's charges are from VASP's smooth valence density, in basins that critic2 found, and in tests lay up to 0.23 e from those of our DFT code (about 6% of Si's, and 10% of H's). ", "in_order": [{"state": "the surface before the step", "is": "a minimum", "lengths_Å": {"Si71–N70": 1.71}, "stiff_vibrations_per_cm": [3238, 3497, 3847], "bonded_neighbours_Å": {"N70": "Si69 1.71, Si71 1.71, Si60 1.75", "Si71": "O108 1.63, O105 1.64, O103 1.64, N70 1.71"}, "bader_charges_e": {"N70": -2.32, "Si71": 3.2}, "gap_eV": {"r²SCAN+rVV10": 3.98, "HSE06-D3(BJ)": 4.67}, "band_edges_from_the_vacuum_eV": {"r²SCAN+rVV10": {"highest_filled": -5.04, "lowest_empty": -1.06}, "HSE06-D3(BJ)": {"highest_filled": -5.7, "lowest_empty": -1.03}}, "dipole_e_Å": 0.16}, {"state": "the first arriving gas", "is": "a molecule of H₂O", "lengths_Å": {"O111–H112": 0.96}, "stiff_vibrations_per_cm": [1629, 3778, 3882], "bonded_neighbours_Å": {"O111": "H112 0.96, H113 0.96", "H112": "O111 0.96"}, "bader_charges_e": {"O111": -1.25, "H112": 0.62}, "homo_lumo_gap_eV": {"r²SCAN+rVV10": 7.19, "HSE06-D3(BJ)": 7.95}}, {"state": "the second arriving gas", "is": "a molecule of H₂O", "lengths_Å": {"O114–H115": 0.96}, "stiff_vibrations_per_cm": [1629, 3778, 3882], "bonded_neighbours_Å": {"O114": "H115 0.96, H116 0.96", "H115": "O114 0.96"}, "bader_charges_e": {"O114": -1.25, "H115": 0.62}, "homo_lumo_gap_eV": {"r²SCAN+rVV10": 7.19, "HSE06-D3(BJ)": 7.95}}, {"state": "the adsorbed complex", "is": "a minimum off the path, the lowest that was found with the gas whole, which may lie at another site", "energy_eV": -1.33, "lengths_Å": {"O114–H112": 1.95, "O111–H112": 0.97, "O114–H115": 0.97, "H113–O103": 1.73, "O111–H102": 1.88}, "bonded_neighbours_Å": {"H102": "N100 1.02", "O103": "H104 0.96, Si71 1.65", "O111": "H112 0.97, H113 0.98", "H112": "O111 0.97", "H113": "O111 0.98", "O114": "H115 0.97, H116 0.98", "H115": "O114 0.97"}, "bader_charges_e": {"H102": 0.51, "O103": -1.45, "O111": -1.34, "H112": 0.64, "H113": 0.68, "O114": -1.32, "H115": 0.62, "sum over the atoms from the gas": -0.06}, "gap_eV": {"r²SCAN+rVV10": 4.16, "HSE06-D3(BJ)": 4.95}, "dipole_e_Å": 0.0}, {"state": "the path's start", "is": "a minimum", "energy_eV": -1.1, "lengths_Å": {"Si71–O111": 3.71, "O114–H112": 1.92, "N70–H115": 3.09, "O111–H112": 0.98, "O114–H115": 0.97, "Si71–N70": 1.71}}, {"state": "the saddle", "is": "a saddle", "energy_eV": 0.43, "lengths_Å": {"Si71–O111": 2.11, "O114–H112": 1.39, "N70–H115": 1.15, "O111–H112": 1.07, "O114–H115": 1.46, "Si71–N70": 1.87}, "angles_deg": {"H112–O111–Si71": 102, "N70–Si71–O111": 80, "O111–H112–O114": 158, "H115–O114–H112": 76, "O114–H115–N70": 167, "Si71–N70–H115": 96}, "imaginary_wavenumber_per_cm": 272, "bonded_neighbours_Å": {"N70": "H115 1.15, Si69 1.78, Si71 1.87, Si60 1.87", "Si71": "O108 1.63, O103 1.66, O105 1.69, O111 2.11, N70 1.87", "O111": "H113 0.96, H112 1.07, Si71 2.11", "H112": "O111 1.07", "O114": "H116 0.96", "H115": "N70 1.15"}, "bader_charges_e": {"N70": -2.14, "Si71": 3.18, "O111": -1.35, "H112": 0.66, "O114": -1.29, "H115": 0.54}, "gap_eV": {"r²SCAN+rVV10": 4.1, "HSE06-D3(BJ)": 4.86}, "dipole_e_Å": 0.07}, {"state": "intermediate 1", "is": "a minimum", "energy_eV": 0.07, "lengths_Å": {"Si71–O111": 1.78, "O114–H112": 1.0, "N70–H115": 1.03, "O111–H112": 1.69, "O114–H115": 2.09, "Si71–N70": 2.04}}, {"state": "the path's end", "is": "a minimum", "energy_eV": -1.29, "lengths_Å": {"Si71–O111": 1.64, "O114–H112": 0.98, "N70–H115": 1.02, "O111–H112": 1.75, "O114–H115": 2.21, "Si71–N70": 3.62}, "stiff_vibrations_per_cm": [1674, 3055, 3120, 3366, 3501, 3623, 3830, 3868], "bonded_neighbours_Å": {"N70": "H115 1.02, Si69 1.70, Si60 1.74", "Si71": "O108 1.62, O103 1.63, O111 1.64, O105 1.64", "O111": "H113 1.00, Si71 1.64", "H112": "O114 0.98", "O114": "H116 0.96, H112 0.98", "H115": "N70 1.02"}, "bader_charges_e": {"N70": -2.02, "Si71": 3.22, "O111": -1.51, "H112": 0.68, "O114": -1.33, "H115": 0.48}, "gap_eV": {"r²SCAN+rVV10": 3.92, "HSE06-D3(BJ)": 4.56}, "dipole_e_Å": 0.22}, {"state": "the surface after the step", "is": "a minimum", "lengths_Å": {"N70–H115": 1.01}, "stiff_vibrations_per_cm": [3554], "bonded_neighbours_Å": {"N70": "H115 1.01, Si69 1.71, Si60 1.75", "H115": "N70 1.01"}, "bader_charges_e": {"N70": -1.99, "H115": 0.45}, "gap_eV": {"r²SCAN+rVV10": 3.69, "HSE06-D3(BJ)": 4.25}, "band_edges_from_the_vacuum_eV": {"r²SCAN+rVV10": {"highest_filled": -4.45, "lowest_empty": -0.76}, "HSE06-D3(BJ)": {"highest_filled": -5.11, "lowest_empty": -0.85}}, "dipole_e_Å": 0.54}, {"state": "the first leaving gas", "is": "a molecule of H₂O", "lengths_Å": {"O114–H112": 0.96}, "stiff_vibrations_per_cm": [1636, 3781, 3885], "bonded_neighbours_Å": {"H112": "O114 0.96", "O114": "H112 0.96, H116 0.96"}, "bader_charges_e": {"H112": 0.6, "O114": -1.23}, "homo_lumo_gap_eV": {"r²SCAN+rVV10": 7.2, "HSE06-D3(BJ)": 7.96}}, {"state": "the second leaving gas", "is": "a molecule of SiH₄O₄", "lengths_Å": {"Si71–O111": 1.63}, "stiff_vibrations_per_cm": [3854, 3857, 3859, 3865], "bonded_neighbours_Å": {"Si71": "O103 1.63, O105 1.63, O111 1.63, O108 1.63", "O111": "H113 0.96, Si71 1.63"}, "bader_charges_e": {"Si71": 3.23, "O111": -1.46}, "homo_lumo_gap_eV": {"r²SCAN+rVV10": 7.19, "HSE06-D3(BJ)": 7.91}}]}, "structures": {"about": "Positions in Å of the reacting groups and the atoms that hold them, with the vacuum along +z. The minima and saddles are r²SCAN+rVV10's. The slab is periodic in its plane, so two bonded atoms may be printed a cell apart.", "the path's start": "Si60 4.47 10.65 12.27; Si69 2.20 9.32 12.86; N70 3.25 10.50 13.54; Si71 2.80 11.33 14.96; O103 3.36 10.44 16.26; H104 2.94 10.66 17.10; O105 1.17 11.40 15.07; H107 0.78 10.52 14.87; O108 3.46 12.80 15.06; H110 3.27 13.29 14.21; O111 6.19 9.90 15.48; H112 5.53 9.18 15.59; H113 5.77 10.65 15.92; O114 4.15 7.85 15.52; H115 3.94 7.67 14.59; H116 3.61 8.63 15.76", "the saddle": "Si60 4.49 10.63 12.25; Si69 2.18 9.26 12.91; N70 3.33 10.36 13.70; Si71 2.72 11.47 15.07; O103 2.71 10.69 16.54; H104 1.81 10.54 16.83; O105 1.07 11.36 14.72; H107 0.76 10.43 14.65; O108 2.89 13.08 15.04; H110 2.86 13.39 14.09; O111 4.78 11.49 15.49; H112 5.01 10.44 15.57; H113 4.83 11.87 16.37; O114 4.97 9.09 15.25; H115 3.97 9.68 14.36; H116 4.52 8.62 15.96", "the path's end": "Si60 4.49 10.64 12.24; Si69 2.20 9.34 12.87; N70 3.26 10.52 13.47; Si71 1.83 12.77 15.93; O103 2.24 12.19 17.40; H104 1.52 11.95 17.99; O105 0.79 11.76 15.16; H107 0.99 10.83 15.00; O108 1.08 14.20 15.99; H110 1.43 14.86 15.33; O111 3.30 12.93 15.21; H112 4.63 11.84 15.52; H113 3.22 13.17 14.25; O114 5.33 11.15 15.60; H115 3.58 10.47 14.43; H116 5.43 11.02 16.54"}, "run_times": ["relaxations with the learned potential PET-MAD and D3(BJ), 2 runs (104 to 110 atoms): 159 to 569 s each on 8 vCPUs (AMD EPYC).", "r²SCAN+rVV10 relaxation in VASP, with the learned potential PET-MAD choosing the steps, 22 runs (104 to 116 atoms): 166 to 588 s each on 32 vCPUs (AMD EPYC, Intel Xeon).", "r²SCAN+rVV10 single point in VASP, after a rough start in RPBE, 26 runs (104 to 116 atoms): 173 to 600 s each on 32 vCPUs (AMD EPYC, Intel Xeon).", "search for the lowest product with the learned potential PET-MAD and D3(BJ), 4 runs (107 to 116 atoms): 452 to 1,192 s each on 16 vCPUs (AMD EPYC).", "r²SCAN+rVV10 relaxation of a molecule in VASP, with the learned potential PET-MAD choosing the steps, 4 runs (3 to 9 atoms): 73 to 365 s each on 8 vCPUs (AMD EPYC, Intel Xeon).", "r²SCAN+rVV10 single point of a molecule in VASP, after a rough start in RPBE, 4 runs (3 to 9 atoms): 85 to 159 s each on 8 vCPUs (AMD EPYC, Intel Xeon).", "search for the step's paths with the learned potential PET-MAD and D3(BJ) (116 atoms): 4,425 s on 16 vCPUs (Intel Xeon).", "starts for a second search with the learned potential PET-MAD and D3(BJ) (116 atoms): 462 s on 8 vCPUs (Intel Xeon).", "searches for saddles and their ends with a learned potential, and not DFT (116 atoms): 367 s on one shared H100.", "single points on a second search's paths with the learned potential PET-MAD and D3(BJ) (116 atoms): 372 s on 4 vCPUs (AMD EPYC).", "r²SCAN+rVV10 search for saddles and their ends in VASP, with the learned potential PET-MAD choosing the steps (116 atoms): 7,272 s on 32 vCPUs (AMD EPYC).", "first guesses at the step's saddles with the learned potential PET-MAD and D3(BJ) (113 atoms): 495 s on 16 vCPUs (AMD EPYC).", "relaxations with a learned potential, and not DFT (104 atoms): 30 s on one shared H100.", "checks of the proposed structures with the learned potential PET-MAD and D3(BJ) (113 atoms): 69 s on 8 vCPUs (AMD EPYC).", "rev-vdW-DF2 single point of a molecule in VASP, after a rough start in RPBE, 3 runs (3 to 9 atoms): 38 to 68 s each on 8 vCPUs (AMD EPYC, Intel Xeon).", "RPBE single point of a molecule in VASP, after a rough start in RPBE, 3 runs (3 to 9 atoms): 19 to 33 s each on 8 vCPUs (AMD EPYC, Intel Xeon).", "HSE06-D3(BJ) single point of a molecule in VASP, after a rough start in RPBE, 3 runs (3 to 9 atoms): 25 to 37 s each on 8 vCPUs (AMD EPYC, Intel Xeon).", "rev-vdW-DF2 single point in VASP, after a rough start in RPBE, 5 runs (104 to 116 atoms): 114 to 157 s each on 16 vCPUs (AMD EPYC, Intel Xeon).", "RPBE single point in VASP, after a rough start in RPBE, 5 runs (104 to 116 atoms): 103 to 194 s each on 16 vCPUs (AMD EPYC, Intel Xeon).", "HSE06-D3(BJ) single point in VASP, after a rough start in RPBE, 5 runs (104 to 116 atoms): 176 to 265 s each on 32 vCPUs (AMD EPYC).", "r²SCAN+rVV10 force constants by finite differences in VASP, 5 runs (104 to 116 atoms): 1,199 to 6,045 s each on 32 vCPUs (AMD EPYC, Intel Xeon).", "r²SCAN+rVV10 force constants by finite differences in VASP, 3 runs (3 to 9 atoms): 419 to 2,512 s each on 8 vCPUs (AMD EPYC, Intel Xeon).", "search for adsorbed complexes with the learned potential PET-MAD and D3(BJ), 2 runs (116 atoms): 1,030 to 1,071 s each on 16 vCPUs (AMD EPYC, Intel Xeon)."]}